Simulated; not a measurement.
{"formula": "Na6Si3OS8", "space_group": "P2_1/c", "property": "relaxed structure and ground state", "method": {"name": "PBEsol", "program": "dft", "in_general": "The crystal is relaxed with density functional theory in a plane-wave PAW code, using PBEsol, a GGA functional, with spin. DFT starts from a learned potential's guess (PET-MAD or PET-OMat) where that lies near the starting structure, and from the starting structure too where the guess goes far. A few collinear magnetic orders are tried wherever a moment survives, and the relaxation keeps the starting symmetry unless such an order lowers it. All this is at 0 K, for perfectly ordered crystals, without zero-point energy, spin–orbit coupling, a Hubbard U or long-range dispersion forces."}, "structure": {"cell": {"a": 6.778, "b": 14.333, "c": 17.421, "beta": 112.3}, "sites": [["Na", "4e", 0.0126, 0.075, 0.0884], ["Na", "4e", 0.0677, 0.6522, 0.8611], ["Na", "4e", 0.1033, 0.187, 0.3266], ["Na", "4e", 0.2728, 0.0618, 0.5277], ["Na", "4e", 0.3475, 0.5029, 0.2924], ["Na", "4e", 0.4603, 0.1729, 0.9873], ["Si", "4e", 0.1914, 0.6452, 0.6505], ["Si", "4e", 0.3047, 0.643, 0.1241], ["Si", "4e", 0.4892, 0.233, 0.176], ["O", "4e", 0.1853, 0.7422, 0.1283], ["S", "4e", 0.0866, 0.5381, 0.1231], ["S", "4e", 0.1039, 0.1157, 0.8434], ["S", "4e", 0.2084, 0.247, 0.0717], ["S", "4e", 0.2433, 0.677, 0.3407], ["S", "4e", 0.2882, 0.5608, 0.5734], ["S", "4e", 0.4101, 0.1412, 0.2604], ["S", "4e", 0.4176, 0.6356, 0.0287], ["S", "4e", 0.4386, 0.6275, 0.7748]], "relaxed_in": "PBEsol", "starting_structure": "a measured one from the Crystallography Open Database", "before_relaxation": {"space_group": "P2_1/c", "cell": {"a": 6.801, "b": 14.341, "c": 17.514, "beta": 112.29}, "sites": [["Na", "4e", 0.0116, 0.0765, 0.0881], ["Na", "4e", 0.0699, 0.6512, 0.8616], ["Na", "4e", 0.1075, 0.186, 0.327], ["Na", "4e", 0.2742, 0.0625, 0.5278], ["Na", "4e", 0.3455, 0.5009, 0.2918], ["Na", "4e", 0.4573, 0.1704, 0.9873], ["Si", "4e", 0.1939, 0.6462, 0.6509], ["Si", "4e", 0.3045, 0.6436, 0.1243], ["Si", "4e", 0.4916, 0.2331, 0.1772], ["O", "4e", 0.186, 0.7423, 0.1277], ["S", "4e", 0.0889, 0.539, 0.1229], ["S", "4e", 0.0972, 0.1156, 0.8424], ["S", "4e", 0.2138, 0.2475, 0.0738], ["S", "4e", 0.2456, 0.6774, 0.3407], ["S", "4e", 0.2883, 0.5613, 0.5746], ["S", "4e", 0.4139, 0.1415, 0.2609], ["S", "4e", 0.4199, 0.6358, 0.0308], ["S", "4e", 0.4365, 0.6293, 0.7738]]}}, "values": {"volume_Å3_per_atom": 21.75, "density_g_per_cm3": 2.1, "formation_energy_eV_per_atom": -1.211, "band_gap_eV": 3.38, "least_direct_gap_eV": 3.47, "magnetic_order": "none"}, "measured": ["The calculation began from the structure of COD 7044187 (Wu et al., Dalton Trans., 2017, doi:10.1039/C7DT03125D)."], "notes_on_the_results": {"notes": ["Relaxed Na₆Si₃OS₈: space group P2_1/c, 72 atoms in the primitive cell, 21.75 Å³ per atom, 2.10 g/cm³", "Neighbours: Na1 has 6 S at 2.78 to 3.32 Å [NaS₆ octahedron, uneven bonds, angles 66 to 104°]. Na2 has 6 S at 2.80 to 3.40 Å [1 more S at 3.96 Å]. Na3 has 1 O at 2.50 Å, 5 S (4 at 2.80 to 2.97 and 1 at 3.35 Å) and 2 Si at 3.25 Å. Na4 has 6 S (5 at 2.83 to 2.99 and 1 at 3.38 Å) and 1 Si at 3.35 Å [NaS₆ octahedron, uneven bonds, angles 64 to 102°]. Na5 has 6 S at 2.74 to 2.94 Å [NaS₆ octahedron, angles 73 to 106°]. Na6 has 5 S at 2.82 to 2.91 Å [distorted NaS₅ square pyramid]. Si1 and Si2 have 1 O at 1.65 to 1.66 Å and 3 S at 2.08 to 2.20 Å [SiOS₃ tetrahedron, angles 104 to 117°]. Si3 has 4 S at 2.08 to 2.19 Å [SiS₄ tetrahedron, angles 105 to 118°]. O has 2 Si at 1.65 and 1.66 Å (152° apart) and 1 Na at 2.50 Å. S1 and S4 have 1 Si at 2.10 Å and 5 Na at 2.80 to 2.97 Å. S2 has 1 Si at 2.09 Å and 5 Na at 2.74 to 3.34 Å. S3 and S5 have 1 Si at 2.08 to 2.09 Å and 4 Na at 2.78 to 2.94 Å. S6 has 2 Si at 2.19 and 2.20 Å (105° apart) and 3 Na (1 at 2.81, 1 at 2.94 and 1 at 3.32 Å). S7 has 1 Si at 2.08 Å and 5 Na (4 at 2.84 to 2.99 and 1 at 3.35 Å). S8 has 2 Si at 2.16 and 2.19 Å (105° apart) and 3 Na (1 at 2.87, 1 at 3.38 and 1 at 3.40 Å). The shortest Si–Si distance is 3.21 Å and Na–Na 3.55 Å.", "Formation energy: −1.211 eV per atom, from bcc Na (space group Im-3m), Si (space group Fd-3m), O₂ molecules and orthorhombic S₈ (space group Fddd).", "Magnetism: no moments survive from a start with parallel spins.", "Band gap (PBEsol): 3.38 eV, indirect, from the zone-boundary point k = (0.5, 0, 0) to Γ. The least direct gap is 3.47 eV, at Γ. Here k is in the reciprocal axes of the conventional cell."]}, "run_times": {"this_calculation": ["The learned potential PET-MAD, first guess at the structure, which DFT may not use (72 atoms): 26 s on 4 vCPUs (AMD EPYC).", "PBEsol single point, 2 runs (72 atoms): 44 s (36 k-points) and 1.7 min (8 k-points, spin-polarised) on 16 vCPUs (Intel Xeon).", "PBEsol relaxation (72 atoms, 8 k-points, 6 steps): 21 s on 16 vCPUs (AMD EPYC).", "PBEsol single point with band energies, 3 runs (72 atoms, 8 k-points): from 20 s (bands at 15 k-points) to 89 s (bands at 28 k-points) on 16 vCPUs, summing to 2.9 min.", "Together these used 93 vCPU-minutes."]}}